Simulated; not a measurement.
{"formula": "Ti4Se5S", "space_group": "C2/m", "property": "magnetic ground state among collinear orders", "method": {"name": "r²SCAN", "program": "dft", "known_error": "On metals with no moment on V to Ni or in an f shell in our tests, it told rightly whether a magnet has a net moment or is an antiferromagnet in 4 of 7, gave moments to 7 of 18 that have no magnetic order, and made weak magnets' moments several times too large. Its competing phases and elements may have used any of our builds. Put on one zero, their energies agreed within 0.13 meV per atom in nine of ten, but about one magnetic run in fifty ended in another state."}, "structure": {"cell": {"a": 15.746, "b": 3.55, "c": 7.215, "beta": 102.02}, "sites": [["Ti", "4i", 0.1538, 0, 0.5762], ["Ti", "4i", 0.5001, 0, 0.7291], ["Se", "2a", 0, 0, 0], ["Se", "4i", 0.3292, 0, 0.6724], ["Se", "4i", 0.3362, 0, 0.1695], ["S", "2c", 0, 0, 0.5]], "relaxed_in": "r²SCAN", "starting_structure": "a calculated one from the Alexandria database"}, "values": {"magnetic_order": "none", "kind_of_order_is_decided_in_this_method": true, "net_moment_μB_per_formula_unit": 0.0}, "ground_state": {"method": "r²SCAN", "program": "dft", "energy_above_hull_meV_per_atom": 95}, "notes_on_the_results": {"notes": ["No lower state came from starting with parallel spins."]}}